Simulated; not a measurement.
{"formula": "KLiPbO3", "space_group": "P2_1/m", "property": "electric field gradients and quadrupole couplings", "method": {"name": "r²SCAN", "program": "dft", "known_error": "In our tests on 74 crystals, 83 quadrupole couplings of various elements lay typically 10% from the measured ones, and within 25% four times in five, though small ones can be far off."}, "notes": ["The gradients are for atoms at rest. Vzz is the tensor's principal value of largest size. A coupling is the size of eQVzz/h, for the isotope's tabulated quadrupole moment Q (Stone, IAEA, INDC(NDS)-0833, 2021). A site's number counts its element's sites in the structure's order.", "Spin–orbit coupling is left out, which can move the gradients at and beside Pb. In our tests it moved some heavy elements' by next to nothing, and Bi's in Bi₂Se₃ by over half.", "We haven't compared a gradient at Pb with measurement, so the known error doesn't cover it.", "The remaining notes are on the crystal's structure and ground state.", "The gap in r²SCAN is typically 20 to 30% too narrow, by our tests."], "structure": {"cell": {"a": 7.488, "b": 3.403, "c": 7.419, "beta": 107.59}, "sites": [["K", "2e", 0.2494, 0.25, 0.2915], ["Li", "2e", 0.9082, 0.25, 0.4222], ["Pb", "2e", 0.3423, 0.25, 0.8212], ["O", "2e", 0.0518, 0.25, 0.6814], ["O", "2e", 0.6358, 0.25, 0.3591], ["O", "2e", 0.6471, 0.25, 0.9677]], "relaxed_in": "r²SCAN", "starting_structure": "a calculated one from the Alexandria database"}, "values": {"sites": {"K": {"Vzz_1e21_V_per_m2": -2.26, "asymmetry": 0.31, "isotope": "39K", "quadrupole_coupling_size_MHz": 3.3, "highest_NQR_line_MHz": 1.68}, "Li": {"Vzz_1e21_V_per_m2": -0.084, "asymmetry": 0.23, "Vzz_axis": "along b", "isotope": "7Li", "quadrupole_coupling_size_MHz": 0.081, "highest_NQR_line_MHz": 0.041}, "Pb": {"Vzz_1e21_V_per_m2": 23.1, "asymmetry": 0.71}, "O1": {"Vzz_1e21_V_per_m2": 11.4, "asymmetry": 0.07, "isotope": "17O", "quadrupole_coupling_size_MHz": 7.03, "highest_NQR_line_MHz": 2.11}, "O2": {"Vzz_1e21_V_per_m2": -8.59, "asymmetry": 0.77, "isotope": "17O", "quadrupole_coupling_size_MHz": 5.32, "highest_NQR_line_MHz": 1.46}, "O3": {"Vzz_1e21_V_per_m2": -5.14, "asymmetry": 0.27, "isotope": "17O", "quadrupole_coupling_size_MHz": 3.18, "highest_NQR_line_MHz": 0.94}}}, "ground_state": {"method": "r²SCAN", "program": "dft", "energy_above_hull_meV_per_atom": 18, "magnetic_order": "none"}, "run_times": {"this_property": ["r²SCAN single point with electric field gradients (12 atoms, 216 k-points): 11 s on 4 vCPUs (AMD EPYC)."]}}